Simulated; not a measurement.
{"formula": "BaAu5Ga3", "space_group": "Cmcm", "property": "plasma frequency and Fermi velocity", "method": {"name": "r²SCAN", "program": "The DFT code and BoltzTraP2 26.3.1", "known_error": "In our tests on 28 metals, its plasma frequencies missed the measured ones by 13% in the median and were mostly too high, most of all in the magnets Fe and FeSn, at 1.7 and 2.6 times the measured."}, "notes": ["BoltzTraP2 interpolated the bands from 1776 irreducible k-points. The sums over the Fermi surface are at 300 K, without spin–orbit coupling. The plasma frequency is Drude's, unscreened. All electrons are taken to have one mean free path λ, which isn't calculated. Correlations that make electrons heavier are left out."], "structure": {"cell": {"a": 4.149, "b": 13.463, "c": 13.519}, "sites": [["Ba", "4c", 0, 0.1663, 0.25], ["Au", "4a", 0, 0, 0], ["Au", "8f", 0, 0.1983, 0.5803], ["Au", "8f", 0, 0.4673, 0.1496], ["Ga", "4c", 0, 0.888, 0.25], ["Ga", "8f", 0, 0.3767, 0.5318]], "relaxed_in": "r²SCAN", "starting_structure": "a calculated one from the Alexandria database"}, "values": {"plasma_frequency_eV": 3.79, "rms_fermi_velocity_1e5_m_per_s": 5.77, "resistivity_times_mean_free_path_1e-16_ohm_m2": 21.0, "lowest_plasma_frequency_eV": 3.23, "highest_plasma_frequency_eV": 4.49, "resistivity_times_mean_free_path_along_best_axis_1e-16_ohm_m2": 15.6, "resistivity_times_mean_free_path_along_worst_axis_1e-16_ohm_m2": 28.1}, "ground_state": {"method": "r²SCAN", "program": "dft", "energy_above_hull_meV_per_atom": 25, "magnetic_order": "none"}, "notes_on_the_results": {"notes": ["The plasma frequency is 4.49 eV along a, 3.55 along c and 3.23 along b, with a root mean square of 3.79. On their own k-mesh, these sums have 0.35 states per eV and atom at the Fermi level.", "The resistivity times λ is 15.6 × 10⁻¹⁶ Ω m² along a, 23.3 along c and 28.1 along b, with a harmonic mean of 21.0."]}, "run_times": {"this_property": ["r²SCAN single point with band energies, 11 runs (18 atoms, 180 k-points): from 24 s (bands at 50 k-points) to 1.9 min (bands at 320 k-points) on 16 vCPUs (Intel Xeon), summing to 15 min.", "BoltzTraP2, band interpolation and Boltzmann transport, 5 runs (18 atoms, 9 bands): from 3 s (50 irreducible k-points) to 17 s (1,776 irreducible k-points) on 4 vCPUs (AMD EPYC), summing to 35 s.", "Together these used 3.9 vCPU-hours."]}}